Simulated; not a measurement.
{"formula": "LaRuO4F", "space_group": "C2/m", "property": "band gap and magnetic moments under pressure", "method": {"name": "r²SCAN, from cells of slightly less and more volume with the shape and atoms relaxed, at 0 K", "program": "dft", "known_error": "In our tests of r²SCAN on nine mostly stiff crystals without moments, the gap's dE/d ln V was on average 1.0 eV from the measured one and its dE/dP 7 meV per GPa, though a soft crystal's error per GPa can be many times that, and those tests say nothing of a magnet's slopes."}, "notes": ["The remaining notes are on the crystal's structure and ground state.", "r²SCAN can choose the wrong magnetic order, or give one to a crystal that really has none."], "caution": "Some of these results are doubtful; see the notes after them.", "structure": {"cell": {"a": 9.836, "b": 7.543, "c": 7.105, "beta": 105.62}, "sites": [["La", "4i", 0.2045, 0, 0.1067], ["Ru", "4i", 0.3518, 0, 0.7142], ["O", "4i", 0.2509, 0, 0.4736], ["O", "4i", 0.4676, 0, 0.2591], ["O", "8j", 0.1962, 0.3257, 0.1425], ["F", "4i", 0.0163, 0, 0.8249]], "relaxed_in": "r²SCAN", "starting_structure": "a calculated one from the Alexandria database"}, "values": {"gap_slope_with_pressure_meV_per_GPa": 11.6, "gap_slope_with_log_volume_eV": -0.56, "least_direct_gap_slope_with_log_volume_eV": -0.53, "log_moment_slope_with_log_volume": -0.01, "hydrostatic_bulk_modulus_GPa": 48.0}, "ground_state": {"method": "r²SCAN", "program": "dft", "energy_above_hull_meV_per_atom": 94, "band_gap_eV": 1.03, "magnetic_order": "antiferromagnetic"}, "notes_on_the_results": {"notes": ["With 2% less and more volume (steps of 0.02 in ln V), and the shape and atoms relaxed, in the same magnetic order, the pressure changes by +0.95 and −0.97 GPa, which is a bulk modulus of 48.0 GPa. Each 1% of volume changes a by 0.54%, b by 0.25% and c by 0.31%, and the angles too.", "The r²SCAN gap changes by +11 meV when squeezed and by −11 meV when stretched, so dE/d ln V is −0.56 eV and dE/dP is 11.6 meV per GPa.", "The least direct gap changes by +11 meV when squeezed and by −10 meV when stretched, so its dE/d ln V is −0.53 eV and its dE/dP is 11.0 meV per GPa.", "The integral of the spin density's size, which is 0.30 μB per atom, changes by 0.00% when squeezed and by −0.02% when stretched, so d ln m/d ln V is −0.01.", "A slope of under 1 eV in the volume is within the method's error, so even its sign is unsure.", "The remaining notes are on the crystal's structure and ground state.", "Without a U, the gap in r²SCAN of a compound with moments on an open d shell can be several times too narrow.", "The ground state leaves out spin–orbit coupling, which is strong on Ru, and can change or remove the moments, and with them the order and any gap."]}, "run_times": {"this_property": ["r²SCAN relaxation in a fixed cell, 7 runs (28 atoms, 72 k-points, spin-polarised): from 31 s (4 steps) to 54 s (6 steps) on 16 vCPUs (AMD EPYC), summing to 5.3 min.", "r²SCAN single point with band energies, 3 runs (28 atoms, 72 k-points, spin-polarised): from 22 s (bands at 28 k-points) to 27 s (bands at 29 k-points) on 16 vCPUs (AMD EPYC), summing to 74 s.", "Together these used 1.7 vCPU-hours."]}}